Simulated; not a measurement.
{"formula": "RbAuCl2", "space_group": "P6_3/mmc", "property": "refractive index and optical absorption", "method": {"name": "r²SCAN+rVV10 by independent particles, moved to HSE06's gap, without excitons, local fields, phonons or spin–orbit coupling", "program": "dft", "known_error": "In our tests on 54 crystals with direct gaps over 1.2 eV, it missed the refractive index measured below the gap by 3% on average, while Abbe numbers were about a quarter too high, and absorption near the edge was often only half the measured."}, "notes": ["If p, d or f levels of Au form a band edge, spin–orbit coupling mixes them, which can brighten a weak or forbidden transition, though not one that parity forbids, and can shrink the spread between polarisations.", "The onsets rest on HSE06's gap, which is too narrow in such halides, and leave out excitons, which lower a real edge and so take back part of that error. In our tests on five, that gap lay from 1.5 eV under the measured edge of absorption to 0.3 above it.", "The remaining notes are on the crystal's structure and ground state.", "In our tests on compounds of Rh, Ir, Pd, Pt or Au with oxygen or a halogen, the gap in r²SCAN+rVV10 was typically 30 to 50% narrower than HSE06's, which may itself be too wide.", "With spin–orbit coupling a gap in r²SCAN+rVV10 is usually too narrow, so it needn't be nearer the real one than the gap without."], "caution": "Some of these results are doubtful; see the notes after them.", "structure": {"cell": {"a": 5.132, "c": 14.436}, "sites": [["Rb", "2a", 0, 0, 0], ["Au", "2c", "1/3", "2/3", 0.25], ["Cl", "4f", "1/3", "2/3", 0.0929]], "relaxed_in": "r²SCAN+rVV10", "starting_structure": "a calculated one from the Alexandria database"}, "values": {"refractive_index_at_long_wavelengths": 1.58, "electronic_permittivity": 2.49, "refractive_index_at_589_nm": 1.6, "refractive_index_at_589_nm_by_polarisation": {"across c": 1.54, "along c": 1.71}, "birefringence_at_long_wavelengths": 0.162, "birefringence_at_589_nm": 0.172, "abbe_number": 37, "onset_of_direct_absorption_at_1_per_μm_eV": 5.54, "onset_above_band_gap_eV": 0.55, "onset_of_direct_absorption_at_10_per_μm_eV": 6.0, "direct_absorption_at_589_nm_per_μm": 0, "efficiency_of_an_ideal_solar_cell_0.5_μm_thick_by_direct_absorption_percent": 0.0}, "ground_state": {"method": "r²SCAN+rVV10", "program": "dft", "energy_above_hull_meV_per_atom": 137, "magnetic_order": "none"}, "notes_on_the_results": {"notes": ["Every transition is moved up by 1.07 eV, which makes the least direct gap 4.99 eV, as in HSE06. That is also its band gap.", "The transition across r²SCAN+rVV10's least direct gap, at Γ, is forbidden or nearly so: its Kane energy 2|p|²/m is under 0.01 eV. The first transition at that point whose mean Kane energy is 1 eV or more lies 1.62 eV higher.", "Direct absorption that is under 1 per μm, but can still matter in a thick piece, begins at the least direct gap of 4.99 eV.", "Some polarisation reaches 1 per μm at 5.48 eV, and at 5.73 eV all of them do, a spread of 0.25 eV. By axis, it is first reached at 5.48 eV across c and 5.73 eV along c.", "Up to 12 eV, the mean ε₂, smoothed by 0.1 eV, has peaks of 1.9 at 6.5 eV, 4.4 at 8.5 eV and 1.9 at 9.9 eV.", "Spin–orbit coupling, which is left out, narrows the least direct gap by 0.26 eV, and may move the onsets by as much."]}, "run_times": {"this_property": ["HSE06 single point with band energies (8 atoms, 32 k-points, bands at 3 k-points): 16 s on 16 vCPUs (Intel Xeon).", "r²SCAN+rVV10 single point with independent-particle optics (8 atoms, 72 k-points, 97 bands, k·p interpolation between the k-points): 60 s on 4 vCPUs (Intel Xeon).", "r²SCAN+rVV10 single point with independent-particle optics (8 atoms, 72 k-points, 1 k-point for the optics, 26 empty bands): 27 s on 4 vCPUs (Intel Xeon).", "Together these used 10 vCPU-minutes."]}}